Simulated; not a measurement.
{"formula": "AgGe3Te4", "space_group": "Imm2", "property": "orbital make-up of the electronic states", "method": {"name": "r²SCAN+rVV10, with Löwdin's projections of the states", "program": "our DFT code", "known_error": "In our tests on 61 crystals, our DFT code and VASP agreed within 0.05 eV on a centre and 1 point on a share nine times in ten, but another choice of orbitals often changes a share by 10 to 60% of itself, and typically moves a centre by 0.1 eV, or by 0.3 for an early metal's d and 0.7 for a metal's p."}, "notes": ["Our DFT code projects the states on free atoms' orbitals, made orthogonal by Löwdin's method, and our own script averages over energy, so counts and shares are approximate.", "A shell's centre is the mean energy of the middle 80% of its filled states, over all its element's atoms, and its marks are the means around their 10% and 90% points. Its count includes its share of the bonds, so a formally empty shell has one too.", "Energies are from the Fermi level, and states are counted down to −12 eV, or −17 for Ge 4s, Ge 4p, Te 5s and Te 5p. A shell may have gaps between its marks, so its centre is a mean and needn't be a level. Weight in a distant band can pull a mark far out, and the centre too.", "Densities of states are of both spins, and are converged to about 5%, except beside narrow peaks and in dips. Those at the Fermi level are averaged over about 0.1 eV, so beside a steep edge they take in its tail.", "The rest of the states lies in shells that aren't named, such as most elements' outer s, or in no orbital, as between the atoms. Most metals' empty p shells aren't projected on, so their neighbours' counts and shares take in part of that weight.", "These states are calculated without spin–orbit coupling, which would split Te 5p."], "caution": "The crystal's structure or ground state is in some doubt; see the notes after the results.", "structure": {"cell": {"a": 5.854, "b": 11.813, "c": 5.937}, "sites": [["Ag", "2a", 0, 0, 0], ["Ge", "2b", 0, 0.5, 0.0156], ["Ge", "4d", 0, 0.2499, 0.5138], ["Te", "2a", 0, 0, 0.4913], ["Te", "2b", 0, 0.5, 0.4812], ["Te", "4d", 0, 0.2525, 0.9787]], "relaxed_in": "r²SCAN+rVV10", "starting_structure": "a calculated one from the Alexandria database"}, "values": {"filled_shells": {"Ag 4d": {"electrons_per_atom": 9.8, "centre_eV": -4.36, "lower_mark_eV": -5.1, "upper_mark_eV": -3.1}, "Ge 4s": {"electrons_per_atom": 1.8, "centre_eV": -7.6, "lower_mark_eV": -11.6, "upper_mark_eV": -1.5}, "Ge 4p": {"electrons_per_atom": 2.3, "centre_eV": null, "lower_mark_eV": null, "upper_mark_eV": -1.1}, "Te 5s": {"electrons_per_atom": 1.8, "centre_eV": -11.38, "lower_mark_eV": -12.8, "upper_mark_eV": -6.3}, "Te 5p": {"electrons_per_atom": 4.2, "centre_eV": -3.01, "lower_mark_eV": -6.7, "upper_mark_eV": -0.7}}, "states_at_the_fermi_level_per_eV_per_atom": 0.38, "mean_states_per_eV_per_atom_in_ranges_from_the_fermi_level": {"−1.5 to 0 eV": 0.5, "−0.3 to 0 eV": 0.38, "0 to 0.3 eV": 0.36, "0 to 1.5 eV": 0.27}, "shares_at_the_fermi_level_percent": {"Te 5p": 61, "Ge 4p": 14, "Ge 4s": 13, "Ag 4d": 7, "Te 5s": 2, "the rest": 3}, "states_at_the_fermi_level_per_eV_per_atom_of_its_element": {"Ag 4d": 0.21, "Ge 4s": 0.13, "Ge 4p": 0.14, "Te 5s": 0.014, "Te 5p": 0.47}}, "ground_state": {"method": "r²SCAN+rVV10", "program": "our DFT code", "energy_above_hull_meV_per_atom": 32, "magnetic_order": "none"}, "notes_on_the_results": {"notes": ["Part of Ge 4p lies far down, among the s bands, which pull its lower mark down to −11.0 eV, and can pull its centre too, which comes out at −3.99 eV, so neither is given as a value.", "Within 1.5 eV of the Fermi level the density of states, per eV and atom and averaged over about 0.1 eV, is highest (0.63) at +1.30 eV. Unaveraged, it is under 0.002, as in a gap or a very light band, from about +0.43 to +0.68 eV.", "The remaining notes are on the crystal's structure and ground state.", "Another structure of this formula, one from Alexandria in space group Pm, lies 5 meV per atom below the crystal."]}, "run_times": {"this_property": ["Our DFT code, r²SCAN+rVV10 single point with density of states (8 atoms, 7×7×7 k-mesh, 13×13×13 k-mesh for the density of states): 43 s on 16 vCPUs (AMD EPYC)."]}}